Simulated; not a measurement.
{"formula": "La3Ni2Cu3", "space_group": "Cmcm", "property": "Bader charges", "method": {"name": "r²SCAN, with Bader's analysis of the density", "program": "our DFT code", "known_error": "In our tests on over 100 crystals, our DFT code's and VASP's mean charges of an element differed by 0.01 e in the median, and by about 0.3 e at most, in perchlorates, where our DFT code's match a calculation with all the electrons."}, "notes": ["Sites are numbered by element in the order of the structure's list, and are given only where an element's atoms differ by 0.05 e or more.", "A Bader charge is not an oxidation state: in a salt it's usually smaller, and in an alloy it also counts how the atoms share the space.", "Our own script averages the atoms' charges, and gives any maximum of the density on a bond between two like atoms of a non-metal or metalloid to those atoms.", "Electrons between the atoms, as in an electride, count as an atom's unless the density has a maximum there."], "values": {"mean_charges_e": {"La": 1.34, "Ni": -0.85, "Cu": -0.77}, "charges_of_unlike_sites_e": {"La1": 1.27, "La2": 1.37, "Cu1": -0.95, "Cu2": -0.67}, "mean_basin_volumes_Å3": {"La": 23.5, "Ni": 19.1, "Cu": 20.2}}, "structure": {"cell": {"a": 4.041, "b": 10.656, "c": 15.728}, "sites": [["La", "4c", 0, 0.0971, 0.25], ["La", "8f", 0, 0.3669, 0.0894], ["Ni", "8f", 0, 0.3289, 0.6184], ["Cu", "4c", 0, 0.8026, 0.25], ["Cu", "8f", 0, 0.084, 0.0539]], "relaxed_in": "r²SCAN", "starting_structure": "a calculated one from the Alexandria database"}, "ground_state": {"method": "r²SCAN", "program": "our DFT code", "energy_above_hull_meV_per_atom": 7, "magnetic_order": "none"}, "run_times": {"this_property": ["Our DFT code, r²SCAN single point with Bader charges (16 atoms, 288 k-points): 32 s on 16 vCPUs (Intel Xeon)."]}}